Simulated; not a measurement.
{"formula": "Hf2ZrIr2In3", "space_group": "Amm2", "property": "plasma frequency and Fermi velocity", "method": {"name": "r²SCAN", "program": "The DFT code and BoltzTraP2 26.3.1", "known_error": "In our tests on 28 metals, its plasma frequencies missed the measured ones by 13% in the median and were mostly too high, most of all in the magnets Fe and FeSn, at 1.7 and 2.6 times the measured."}, "notes": ["BoltzTraP2 interpolated the bands from 215 irreducible k-points. The sums over the Fermi surface are at 300 K, without spin–orbit coupling. The plasma frequency is Drude's, unscreened. All electrons are taken to have one mean free path λ, which isn't calculated. Correlations that make electrons heavier are left out."], "values": {"plasma_frequency_eV": 3.3, "rms_fermi_velocity_1e5_m_per_s": 5.05, "resistivity_times_mean_free_path_1e-16_ohm_m2": 24.5, "lowest_plasma_frequency_eV": 2.12, "highest_plasma_frequency_eV": 4.84, "resistivity_times_mean_free_path_along_best_axis_1e-16_ohm_m2": 12.1, "resistivity_times_mean_free_path_along_worst_axis_1e-16_ohm_m2": 53.6}, "structure": {"cell": {"a": 3.265, "b": 12.998, "c": 7.489}, "sites": [["Hf", "4d", 0, 0.2113, 0], ["Zr", "2a", 0, 0, 0.3676], ["Ir", "4e", 0.5, 0.168, 0.2882], ["In", "2b", 0.5, 0, 0.0205], ["In", "4e", 0.5, 0.1155, 0.674]], "relaxed_in": "r²SCAN", "starting_structure": "a calculated one from the Open Quantum Materials Database"}, "ground_state": {"method": "r²SCAN", "program": "dft", "energy_above_hull_meV_per_atom": 0, "magnetic_order": "none"}, "notes_on_the_results": {"notes": ["The plasma frequency is 4.84 eV along a, 2.17 along b and 2.12 along c, with a root mean square of 3.30. On their own k-mesh, these sums have 0.32 states per eV and atom at the Fermi level.", "The resistivity times λ is 12.1 × 10⁻¹⁶ Ω m² along a, 48.6 along b and 53.6 along c, with a harmonic mean of 24.5."]}, "run_times": {"this_property": ["r²SCAN single point with band energies (8 atoms, 288 k-points, bands at 92 k-points): 37 s on 4 vCPUs (AMD EPYC).", "r²SCAN single point with band energies, 2 runs (8 atoms, 288 k-points): 17 s (bands at 215 k-points) and 26 s (bands at 320 k-points) on 16 vCPUs (AMD EPYC).", "BoltzTraP2, band interpolation and Boltzmann transport, 2 runs (8 atoms, 5 bands): 4 s (92 irreducible k-points) and 4 s (215 irreducible k-points) on 4 vCPUs (AMD EPYC).", "Together these used 14 vCPU-minutes."]}}